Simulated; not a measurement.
{"formula": "BaMgSb2", "space_group": "I4/mmm", "property": "electric field gradients and quadrupole couplings", "method": {"name": "r²SCAN+rVV10", "program": "dft", "known_error": "In our tests on 74 crystals, 83 quadrupole couplings of various elements lay typically 10% from the measured ones, and within 25% four times in five, though small ones can be far off."}, "notes": ["The gradients are for atoms at rest. Vzz is the tensor's principal value of largest size. A coupling is the size of eQVzz/h, for the isotope's tabulated quadrupole moment Q (Stone, IAEA, INDC(NDS)-0833, 2021). A site's number counts its element's sites in the structure's order.", "Spin–orbit coupling is left out, which can move the gradients at and beside Sb. In our tests it moved some heavy elements' by next to nothing, and Bi's in Bi₂Se₃ by over half."], "caution": "Some of these results are doubtful; see the notes after them.", "values": {"sites": {"Ba": {"Vzz_1e21_V_per_m2": 0.26, "asymmetry": 0.0, "isotope": "137Ba", "quadrupole_coupling_size_MHz": 1.46, "highest_NQR_line_MHz": 0.729}, "Mg": {"Vzz_1e21_V_per_m2": 0.02}, "Sb1": {"Vzz_1e21_V_per_m2": -55.0, "asymmetry": 0.21, "Vzz_axis": "along c", "isotope": "121Sb", "quadrupole_coupling_size_MHz": 722, "highest_NQR_line_MHz": 215}, "Sb2": {"Vzz_1e21_V_per_m2": 3.13, "asymmetry": 0.0, "Vzz_axis": "along c", "isotope": "121Sb", "quadrupole_coupling_size_MHz": 41.1, "highest_NQR_line_MHz": 12.3}}}, "structure": {"cell": {"a": 4.544, "c": 24.833}, "sites": [["Ba", "4e", 0, 0, 0.1109], ["Mg", "4d", 0, 0.5, 0.25], ["Sb", "4c", 0, 0.5, 0], ["Sb", "4e", 0, 0, 0.3205]], "relaxed_in": "r²SCAN+rVV10", "starting_structure": "a calculated one from the Open Quantum Materials Database"}, "ground_state": {"method": "r²SCAN+rVV10", "program": "dft", "energy_above_hull_meV_per_atom": 8, "magnetic_order": "none"}, "notes_on_the_results": {"notes": ["By Löwdin's projections, Sb1's p orbital along the axis of Vzz holds 1.49 electrons, and the two across it 0.96 each on average; Sb2's p orbital along the axis of Vzz holds 1.52 electrons, and the two across it 1.51 each on average. These counts move charge from anions to cations, so they compare only between sites with like neighbours, and to about 0.03 electron. In our tests such counts followed large changes of a gradient, but not always those of about 10%.", "At Ba and Mg, a coarser mesh of k-points may change the gradient by up to a quarter, or by 0.04 × 10²¹ V/m² where it is small.", "At Mg the asymmetry comes out as 0.00, and 25Mg's coupling and highest NQR line as 0.104 and 0.031 MHz. Only Vzz is given as a value, and it shows only that the gradient is near zero, since in a metal so small a one may be mostly the k-mesh's noise."]}, "run_times": {"this_property": ["r²SCAN+rVV10 single point with electric field gradients, 2 runs (8 atoms): 10 s (800 k-points) and 16 s (1,600 k-points) on 16 vCPUs (AMD EPYC).", "r²SCAN+rVV10 single point (8 atoms, 400 k-points): 25 s on 4 vCPUs (AMD EPYC).", "Together these used 8.6 vCPU-minutes."]}}